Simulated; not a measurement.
{"formula": "CsOsOBr4", "space_group": "C2/m", "property": "altermagnetism and spin splitting", "method": {"name": "r²SCAN+rVV10", "program": "dft", "known_error": "Its classing of a given order agreed with a second analysis for all 137 antiferromagnets in our tests, so it is as sure as the calculated order and structure."}, "notes": ["The values leave out spin–orbit coupling.", "The remaining notes are on the crystal's structure and ground state.", "Without a U, the gap in r²SCAN+rVV10 of a compound with moments on an open d shell can be several times too narrow.", "r²SCAN+rVV10 can choose the wrong magnetic order, or give one to a crystal that really has none."], "caution": "The crystal's structure or ground state is in some doubt; see the notes after the results.", "structure": {"cell": {"a": 12.886, "b": 3.769, "c": 8.432, "beta": 110.66}, "sites": [["Cs", "2a", 0, 0, 0], ["Os", "2d", 0, 0.5, 0.5], ["O", "2c", 0, 0, 0.5], ["Br", "4i", 0.346, 0, 0.2145], ["Br", "4i", 0.3593, 0, 0.6379]], "relaxed_in": "r²SCAN+rVV10", "starting_structure": "a calculated one from the Open Quantum Materials Database"}, "values": {"is_altermagnet": false, "largest_spin_moment_within_a_sphere_μB": 0.9}, "ground_state": {"method": "r²SCAN+rVV10", "program": "dft", "energy_above_hull_meV_per_atom": 53, "magnetic_order": "antiferromagnetic"}, "notes_on_the_results": {"notes": ["In the calculated order, spins are opposed in all of the Os–Os pairs at 3.77 Å. The real crystal's pattern can be another.", "It isn't an altermagnet, since a translation takes one spin's atoms to the other's, which makes the two spins' bands the same at every k-point. None of the orders that were searched is one.", "The remaining notes are on the crystal's structure and ground state.", "The crystal's strongest bonds, judged by their lengths, formed layers before its relaxation, and now form a three-dimensional network.", "The ground state leaves out spin–orbit coupling, which is strong on Os, and can change or remove the moments, and with them the order and any gap.", "A further run with spin–orbit coupling ended with markedly other moments than the ground state's, which may or may not be the coupling's doing."]}}